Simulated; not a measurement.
{"formula": "PbPaNS2", "space_group": "P4/nmm", "property": "relaxed structure and formation energy", "method": {"name": "r²SCAN+rVV10", "program": "dft", "known_error": "On compounds of Pa to Cm in our tests, with or without rVV10, it missed over 50 measured formation enthalpies by 0.07 to 0.08 eV per atom and 147 volumes by 2.2% on average. Its competing phases and elements may have used any of our builds. Put on one zero, their energies agreed within 0.13 meV per atom in nine of ten, but about one magnetic run in fifty ended in another state."}, "notes": ["A learned potential took the relaxation's first steps, and DFT finished it. No distortion of lower symmetry was looked for, except any that an order of spins or orbitals brings, so the crystal may be unstable against one.", "The values with spin–orbit coupling rest on a further run, with no atom moved. All the others leave it out. With Pa to Cm we haven't tested the coupling's effect on the formation energy against measurement, and it can differ much between functionals and between programs.", "The hull is built from a list of measured and predicted phases of these elements, in the same method. Most of those were relaxed by a learned potential and then loosely by DFT, which in a few left the potential's cell as it was.", "In our tests the cohesive energies of Th to Cm missed by up to 1 eV per atom.", "Without spin–orbit coupling, which lowers free atoms of Tl, Pb, Bi and Po, the cohesive energy is too high.", "A label such as S1 counts that element's sites, in the structure's order.", "Our list of phases has no other structure of this formula, so none was compared.", "Few compounds of Pa have been made, so a missing competing phase is likelier than usual.", "Protactinium has no stable isotope, so this crystal is radioactive."], "caution": "Some of these results are doubtful; see the notes after them.", "values": {"formation_energy_eV_per_atom": -1.498, "energy_above_hull_meV_per_atom": 70, "cohesive_energy_eV_per_atom": 5.68, "band_gap_eV": 0.72, "gap_is_direct": false, "least_direct_gap_eV": 0.78, "density_g_per_cm3": 8.65, "volume_Å3_per_atom": 19.83, "magnetic_order": "none", "formation_energy_with_spin_orbit_eV_per_atom": -1.471, "band_gap_with_spin_orbit_eV": 0.68, "least_direct_gap_with_spin_orbit_eV": 0.68, "dimensions_of_bonding": 2, "is_polar": false, "nearest_neighbours_Å": {"Pa–N": 2.3, "Pb–S": 2.67}, "neighbours": {"Pb": "5 S (1 at 2.67 and 4 at 2.88 Å)", "Pa": "4 N at 2.30 Å and 5 S (4 at 2.98 and 1 at 2.99 Å) [1 more S at 3.57 Å]", "N": "4 Pa at 2.30 Å", "S1": "1 Pb at 2.67 Å and 4 Pa at 2.98 Å", "S2": "4 Pb at 2.88 Å and 1 Pa at 2.99 Å"}, "shortest_distances_of_other_pairs_Å": {"Pa–Pa": 3.68, "Pb–Pb": 3.9}, "lowest_mixture_of_other_formulas": [{"formula": "PaNS", "space_group": "P4/nmm", "share_of_atoms": 0.6, "formation_energy_eV_per_atom": -2.167, "structure_is_from": "OQMD"}, {"formula": "PbS", "space_group": "Fm-3m", "share_of_atoms": 0.4, "formation_energy_eV_per_atom": -0.671, "structure_is_from": "the Materials Project"}], "energy_above_that_mixture_meV_per_atom": 70}, "structure": {"origin_choice": 2, "cell": {"a": 3.901, "c": 13.028}, "sites": [["Pb", "2c", 0.25, 0.25, 0.3854], ["Pa", "2c", 0.25, 0.25, 0.9067], ["N", "2a", 0.75, 0.25, 0], ["S", "2c", 0.25, 0.25, 0.1807], ["S", "2c", 0.25, 0.25, 0.6771]], "relaxed_in": "r²SCAN+rVV10", "before_relaxation": {"source": "a calculated one from the Alexandria database", "space_group": "P4/nmm", "origin_choice": 2, "cell": {"a": 3.923, "c": 13.362}, "sites": [["Pb", "2c", 0.25, 0.25, 0.3781], ["Pa", "2c", 0.25, 0.25, 0.9089], ["N", "2a", 0.75, 0.25, 0], ["S", "2c", 0.25, 0.25, 0.1768], ["S", "2c", 0.25, 0.25, 0.684]]}}, "notes_on_the_results": {"notes": ["Through its 5 S, Pb shares edges with 4 Pb and 4 Pa, and corners with 4 Pb (Pb–S–Pb 147°). Through its 4 N and 5 S, Pa shares faces with 4 Pa, edges with 4 Pb and 4 Pa, and corners with 4 Pa.", "The strongest bonds, judged by their lengths, form layers, and the shortest contact between those is Pb–S at 3.80 Å.", "The formation energy is relative to fcc Pb, tetragonal Pa, N₂ molecules and orthorhombic S₈.", "No moments survive from a start with parallel spins.", "The band gap is indirect, from a point near k = (0.12, 0, 0.06) to Γ. At their nearest, the two edges' k-points lie 0.19 Å⁻¹ apart. The least direct gap lies at Γ. Here k is in the reciprocal axes of the conventional cell.", "Spin–orbit coupling changes the gap by at most a third, and on average narrows the direct gaps by under a third of the least one, so the bands are taken not to be inverted by it.", "Spin–orbit coupling narrows the gap in r²SCAN+rVV10 little, if at all. In our tests on such compounds of Pb, Bi or Po, that gap was typically 20 to 30% narrower than HSE06's, which may itself be too wide."]}, "run_times": {"relaxation_and_ground_state": ["The learned potential PET-MAD, first guess at the structure, which DFT may not use (10 atoms): 12 s on 4 vCPUs (Intel Xeon).", "r²SCAN+rVV10 single point, 3 runs (10 atoms): from 10 s (64 k-points) to 17 s (256 k-points) on 4 vCPUs (Intel Xeon), summing to 38 s.", "r²SCAN+rVV10 relaxation, 2 runs (10 atoms): 8 s (196 k-points, 2 steps) and 11 s (128 k-points, 8 steps) on 16 vCPUs (Intel Xeon).", "r²SCAN+rVV10 single point with band energies (10 atoms, 128 k-points, bands at 86 k-points): 9 s on 16 vCPUs (Intel Xeon).", "r²SCAN+rVV10 single point with band energies (10 atoms, 128 k-points, bands at 10 k-points): 9 s on 4 vCPUs (Intel Xeon).", "r²SCAN+rVV10+SOC single point with band energies, 2 runs (10 atoms, 64 k-points): 8 s (with a search for the band edges over many further k-points) and 14 s (bands at 11 k-points) on 16 vCPUs (Intel Xeon).", "Together these used 17 vCPU-minutes."]}}